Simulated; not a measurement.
{"formula": "SiP2O7", "space_group": "P2_1/c", "property": "relaxed structure and formation energy", "method": {"name": "r²SCAN", "program": "dft", "known_error": "On oxides and halides in our tests, it missed measured formation enthalpies by 0.07 eV per atom and volumes by 1% on average. Its competing phases and elements may have used any of our builds. Put on one zero, their energies agreed within 0.13 meV per atom in nine of ten, but about one magnetic run in fifty ended in another state."}, "notes": ["A learned potential took the relaxation's first steps, and DFT finished it. No distortion of lower symmetry was looked for, except any that an order of spins or orbitals brings, so the crystal may be unstable against one.", "The hull is built from a list of measured and predicted phases of these elements, in the same method. Most of those were relaxed by a learned potential and then loosely by DFT, which in a few left the potential's cell as it was.", "A label such as O1 counts that element's sites, in the structure's order.", "The relaxed crystal is itself among the listed phases, one from the Materials Project.", "The gap in r²SCAN is typically 20 to 30% too narrow, by our tests."], "values": {"formation_energy_eV_per_atom": -2.444, "energy_above_hull_meV_per_atom": 63, "cohesive_energy_eV_per_atom": 5.58, "band_gap_eV": 6.3, "gap_is_direct": true, "least_direct_gap_eV": 6.3, "density_g_per_cm3": 3.56, "volume_Å3_per_atom": 9.42, "magnetic_order": "none", "dimensions_of_bonding": 3, "is_polar": false, "nearest_neighbours_Å": {"P–O": 1.5, "Si–O": 1.74}, "neighbours": {"Si": "6 O (2 at 1.74, 2 at 1.76 and 2 at 1.81 Å) [SiO₆ octahedron]", "P": "4 O (1 at 1.50, 2 at 1.52 and 1 at 1.57 Å)", "O1": "2 P at 1.57 Å (180° apart)", "O2": "1 P at 1.52 Å and 1 Si at 1.76 Å (P–O–Si 132°)", "O3": "1 P at 1.50 Å and 1 Si at 1.81 Å (P–O–Si 171°)", "O4": "1 P at 1.52 Å and 1 Si at 1.74 Å (P–O–Si 135°)"}, "lowest_mixture_of_other_formulas": [{"formula": "Si5O(PO4)6", "space_group": "R-3", "share_of_atoms": 0.72, "formation_energy_eV_per_atom": -2.603, "structure_is_from": "the Materials Project"}, {"formula": "P2O5", "space_group": "Pnma", "share_of_atoms": 0.28, "formation_energy_eV_per_atom": -2.118, "structure_is_from": "the Materials Project"}], "energy_above_that_mixture_meV_per_atom": 23}, "measured": ["Measured: density 3.046 g/cm³ (AIII, monoclinic, single crystal, X-ray density, X-ray diffraction).", "Measured on SiP2O7 (P63): volume 11.48 Å³/atom (diffraction)."], "structure": {"cell": {"a": 4.307, "b": 7.156, "c": 6.294, "beta": 103.78}, "sites": [["Si", "2a", 0, 0, 0], ["P", "4e", 0.3871, 0.1117, 0.6833], ["O", "2d", 0.5, 0, 0.5], ["O", "4e", 0.1495, 0.5107, 0.2626], ["O", "4e", 0.2359, 0.207, 0.0913], ["O", "4e", 0.3102, 0.6433, 0.639]], "relaxed_in": "r²SCAN", "before_relaxation": {"source": "a calculated one from the Materials Project", "space_group": "P2_1/c", "cell": {"a": 4.345, "b": 7.235, "c": 6.356, "beta": 103.69}, "sites": [["Si", "2a", 0, 0, 0], ["P", "4e", 0.3875, 0.1115, 0.6833], ["O", "2d", 0.5, 0, 0.5], ["O", "4e", 0.1502, 0.5106, 0.2631], ["O", "4e", 0.2363, 0.208, 0.0915], ["O", "4e", 0.3097, 0.6425, 0.6396]]}}, "notes_on_the_results": {"notes": ["Through its 6 O, Si shares corners with 6 P. Through its 4 O, P shares corners with 3 Si and 1 P (P–O–P 180°).", "The formation energy is relative to diamond Si, black P (measured enthalpies usually start from red P or else from white P, which lies higher) and O₂ molecules.", "The crystal lies 63 meV per atom above another structure of this formula, a measured one (COD 8103663) in space group P2_1/c too but with its atoms arranged differently. That structure has a formation energy of −2.508 eV per atom and 10.9 Å³ per atom, and is listed with 40 atoms in its primitive cell. On its own mesh of k-points, that structure's gap is 7.0 eV in r²SCAN.", "No moments survive from a start with parallel spins.", "The band gap is direct, at Γ."]}, "run_times": {"relaxation_and_ground_state": ["r²SCAN single point (20 atoms, 48 k-points, spin-polarised): 14 s on 4 vCPUs (AMD EPYC).", "r²SCAN single point (20 atoms, 216 k-points): 8 s on 16 vCPUs (AMD EPYC).", "r²SCAN relaxation (20 atoms, 48 k-points, 5 steps): 7 s on 16 vCPUs (AMD EPYC).", "r²SCAN single point with band energies (20 atoms, 48 k-points, bands at 123 k-points): 9 s on 16 vCPUs (AMD EPYC).", "r²SCAN single point with band energies, 2 runs (20 atoms, 48 k-points): 9 s (bands at 10 k-points) and 11 s (bands at 15 k-points) on 4 vCPUs (AMD EPYC).", "Together these used 8.7 vCPU-minutes."]}}